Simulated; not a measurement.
{"formula": "Ba3Ga2Al3", "space_group": "P6_3/mmc", "property": "surface energy and work function", "of": {"face": "(1 0 -1 0)", "terminations": ["2 Ba, with 2 Al at 0.82 Å beneath it as cut", "2 Al, with Ba2Ga2Al at 0.87 Å beneath it as cut"]}, "method": {"name": "r²SCAN on a slab", "program": "dft", "known_error": "In our r²SCAN tests, work functions were 0.2 eV too low on average and up to 0.7 (37 faces of 16 crystals), and five elements' mean surface energies within 21% of measurement; compounds' are untested."}, "notes": ["The surface stress is rough: in our test on one face of a metal, it went from 0.8 to 1.9 N/m with the mesh and the thickness.", "The cut breaks 15.9 Ba–Al (3.51 to 4.06 Å), 11.4 Ba–Ga (3.42 to 3.81 Å), 6.8 Ba–Ba (3.87 Å) and 4.5 Al–Al (2.86 Å) bonds per nm², for the two new faces together.", "The slab's two sides differ, so its energy and stress are their means, and any pair of numbers is in the order of the terminations.", "The slab is bare and stoichiometric. A learned potential (PET-OMat) chose its cut and starting positions, from which r²SCAN relaxed it, with its middle held. A reconstruction may have been missed, and no other thickness was tried."], "caution": "Some of these results are doubtful; see the notes after them.", "structure": {"cell": {"a": 5.917, "c": 14.858}, "sites": [["Ba", "2a", 0, 0, 0], ["Ba", "4f", "1/3", "2/3", 0.1228], ["Ga", "4f", "1/3", "2/3", 0.6133], ["Al", "6h", 0.839, 0.678, 0.25]], "relaxed_in": "r²SCAN", "starting_structure": "a calculated one from the Materials Project", "slab": {"atoms": 32, "thickness_A": 10.2, "surface_cell": {"a": 5.92, "b": 14.86, "gamma": 90.0}}}, "values": {"mean_surface_energy_J_per_m2": 0.67, "work_function_eV": [2.19, 3.09], "mean_tensile_surface_stress_averaged_over_directions_N_per_m": 0.5, "outer_atoms_move_out_from_slab_middle_A": [{"Ba": -0.11}, {"Al": -0.21}]}, "ground_state": {"method": "r²SCAN", "program": "dft", "energy_above_hull_meV_per_atom": 0, "magnetic_order": "none"}, "notes_on_the_results": {"notes": ["Another cut of this face, which the learned potential puts about as low or lower, wasn't calculated to the end or failed a check."]}, "run_times": {"this_property": ["The learned potential PET-OMat, first guess at the structure, which DFT may not use (16 atoms): 10 s on 4 vCPUs (AMD EPYC).", "The learned potential PET-OMat, screening and relaxations of candidate slabs, 3 runs (at most 112 atoms): from 55 s to 4.4 min (both of those: 1 face) on 16 vCPUs, summing to 8.7 min.", "r²SCAN relaxation in a fixed cell, 6 runs (cell with vacuum): from 45 s (32 atoms, 21 k-points, 5 steps) to 7.1 min (96 atoms, 12 k-points, 6 steps) on 16 vCPUs (AMD EPYC), summing to 16 min.", "r²SCAN single point, 10 runs: from 35 s (32 atoms, 60 k-points, cell with vacuum) to 5.5 min (96 atoms, 20 k-points, cell with vacuum) on 16 vCPUs (AMD EPYC), summing to 17 min.", "Together these used 11 vCPU-hours.", "These runs were for 6 cuts of its faces together."]}}